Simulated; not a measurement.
{"formula": "V2B3", "space_group": "Cmcm", "property": "dilute substitutional solute", "of": {"solute": "Cu"}, "method": {"name": "r²SCAN supercell, relaxed in a fixed cell and corrected for its strain", "program": "dft", "known_error": "In pure non-magnetic metals, plain r²SCAN missed 22 measured heats of solution by 0.13 eV on average and up to 0.5, 32 changes of volume by 0.6 Å³ and up to 3.8, with transition metals' the worst, and 18 bindings with a vacancy by 0.07 eV and up to 0.2, and all three heats at saturation were 0.3 to 0.7 eV too high; no compound was checked."}, "notes": ["One atom of Cu took the place of one of V or B in a supercell of 100 atoms that repeats every 9.4 Å, and the atoms were relaxed in the fixed cell. Each of five unlike sites was calculated.", "An element's sites are numbered in the order in which the structure lists them."], "values": {"replaces": "V", "site": ["V", "4c", 0, 0.7949, 0.25], "heat_of_solution_from_its_element_eV": 1.53, "chemical_potential_of_the_replaced_atom_for_that_heat_from_its_element_eV": -1.53, "heat_of_solution_at_saturation_eV": 1.53, "change_of_volume_Å3_per_solute_atom": 0.2}, "structure": {"cell": {"a": 3.022, "b": 18.337, "c": 2.97}, "sites": [["V", "4c", 0, 0.0706, 0.25], ["V", "4c", 0, 0.7949, 0.25], ["B", "4c", 0, 0.3823, 0.25], ["B", "4c", 0, 0.4764, 0.25], ["B", "4c", 0, 0.669, 0.25]], "relaxed_in": "r²SCAN", "starting_structure": "a measured one from the Crystallography Open Database"}, "ground_state": {"method": "r²SCAN", "program": "dft", "energy_above_hull_meV_per_atom": 2, "magnetic_order": "none"}, "notes_on_the_results": {"notes": ["Its heat of solution on V2 is 1.53 eV, counted from fcc Cu (space group Fm-3m). That is for the growth of the host that favours the solute most, with a chemical potential, counted from the element at 0 K, of −1.53 eV for V, in equilibrium with solid VB₂ from the Materials Project and solid V₃B₄ from our own calculations. The heat would be 2.31 eV on V1, 2.68 eV on B2, 3.05 eV on B3 and 3.06 eV on B1, in the growth that favours each. None of the compounds of Cu that were calculated would form first in that growth, so the heat at saturation is the same. The higher the heat at saturation, the less dissolves.", "With the Cu on V2, relaxing moves the nearest atoms: 7 B by 0.01 Å outwards on average. The Cu stays on the site, and as nearest neighbours has 7 B at 2.21 to 2.32 Å. By the cell's stress and the host's bulk modulus, each atom of Cu would hardly change the crystal's volume, by 0.2 Å³. The Cu has next to no moment.", "On V1 the Cu would change the volume by +1.6 Å³, and has 12 B at 2.24 to 2.45 Å. On B2 it would change the volume by +8.3 Å³, and has 3 B at 1.86 Å. On B3 it would change the volume by +8.2 Å³, and has 2 B at 1.90 Å. On B1 it would change the volume by +8.4 Å³, and has 3 B at 1.85 to 1.91 Å.", "No site between the atoms was calculated. Each cell was relaxed again after the Cu had been pushed 0.3 Å off its place, so that no symmetry could hold it. That gained no more than 0.02 eV. A lower form may still have been missed. Zero-point motion and the entropy of vibrations are left out."]}, "run_times": {"this_property": ["Choice of a supercell: 3 s on 16 vCPUs (AMD EPYC).", "r²SCAN single point, 13 runs: from 25 s (10 atoms, 1,800 k-points) to 5.4 min (100 atoms, 180 k-points) on 16 vCPUs (AMD EPYC), summing to 34 min.", "r²SCAN relaxation in a fixed cell, 15 runs (100 atoms, 18 k-points): from 46 s (4 steps) to 77 s (6 steps) on 16 vCPUs (AMD EPYC), summing to 16 min.", "Together these used 13 vCPU-hours.", "Its runs, timed or not, include those on the perfect crystal, but not any shared ones behind its elements' energies and its competing phases."]}}